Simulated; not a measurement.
{"formula": "Mg2ZrRh3", "space_group": "P4/mmm", "property": "plasma frequency and Fermi velocity", "method": {"name": "r²SCAN", "program": "The DFT code and BoltzTraP2 26.3.1", "known_error": "In our tests on 28 metals, its plasma frequencies missed the measured ones by 13% in the median and were mostly too high, most of all in the magnets Fe and FeSn, at 1.7 and 2.6 times the measured."}, "notes": ["BoltzTraP2 interpolated the bands from 198 irreducible k-points. The sums over the Fermi surface are at 300 K, without spin–orbit coupling. The plasma frequency is Drude's, unscreened. All electrons are taken to have one mean free path λ, which isn't calculated. Correlations that make electrons heavier are left out."], "structure": {"cell": {"a": 3.201, "c": 9.27}, "sites": [["Mg", "2g", 0, 0, 0.3438], ["Zr", "1a", 0, 0, 0], ["Rh", "1d", 0.5, 0.5, 0.5], ["Rh", "2h", 0.5, 0.5, 0.1679]], "relaxed_in": "r²SCAN", "starting_structure": "a calculated one from the Alexandria database"}, "values": {"plasma_frequency_eV": 4.44, "rms_fermi_velocity_1e5_m_per_s": 6.39, "resistivity_times_mean_free_path_1e-16_ohm_m2": 17.3, "lowest_plasma_frequency_eV": 4.18, "highest_plasma_frequency_eV": 4.92, "resistivity_times_mean_free_path_along_best_axis_1e-16_ohm_m2": 14.9, "resistivity_times_mean_free_path_along_worst_axis_1e-16_ohm_m2": 18.7}, "ground_state": {"method": "r²SCAN", "program": "dft", "energy_above_hull_meV_per_atom": 43, "magnetic_order": "none"}, "notes_on_the_results": {"notes": ["The plasma frequency is 4.18 eV in the ab plane and 4.92 along c, with a root mean square of 4.44. On their own k-mesh, these sums have 0.29 states per eV and atom at the Fermi level.", "The resistivity times λ is 18.7 × 10⁻¹⁶ Ω m² in the ab plane and 14.9 along c, with a harmonic mean of 17.3.", "The remaining notes are on the crystal's structure and ground state.", "The crystal lies 43 meV per atom above another structure of this formula, one built by analogy with a form of ScMg₂Rh₃, in space group P-3m1."]}, "run_times": {"this_property": ["r²SCAN single point with band energies, 3 runs (6 atoms, 432 k-points): from 18 s (bands at 90 k-points) to 25 s (bands at 198 k-points) on 4 vCPUs (Intel Xeon), summing to 67 s.", "BoltzTraP2, band interpolation and Boltzmann transport, 2 runs (6 atoms, 7 bands): 11 s (90 irreducible k-points) and 12 s (198 irreducible k-points) on 4 vCPUs (AMD EPYC).", "Together these used 6.0 vCPU-minutes."]}}